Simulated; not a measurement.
{"formula": "CuAlS2", "space_group": "I-42d", "property": "core-level binding energy in X-ray photoemission", "of": {"line": "S 2p3/2"}, "method": {"name": "HSE06 without the valence electrons' spin–orbit coupling, with a core electron taken out of one atom in a supercell of 64 atoms, and the valence electrons relaxed (ΔSCF)", "program": "dft", "known_error": "In our tests without moments, this calculation in HSE06 missed 25 measured lines of B to Ti by 0.45 eV on average, mostly on the low side."}, "notes": ["The hole leaves the supercell charged. The DFT code adds 0.33 eV for its periodic images, with the electrons' permittivity of 5.9 to 6.0 that it gives in r²SCAN.", "Counted from the valence band's top, an energy tells as much of that top as of the atom's charge, and a spectrum that is counted from the Fermi level would lie higher.", "The energies are the calculation's own, with no measured line to set their scale. In the supercell, the DFT code's search for a lower state of the electrons was off. Satellites, vibrations and surfaces are left out.", "The remaining notes are on the crystal's structure and ground state.", "r²SCAN puts Cu's and Ag's filled d levels too high, so such a compound's gap is typically 0.6 to 1.1 eV too narrow, and can close."], "structure": {"cell": {"a": 5.295, "c": 10.475}, "sites": [["Cu", "4a", 0, 0, 0], ["Al", "4b", 0, 0, 0.5], ["S", "8d", 0.2569, 0.25, 0.125]], "relaxed_in": "r²SCAN", "starting_structure": "a measured one from the Crystallography Open Database"}, "values": {"binding_energy_from_the_valence_band_top_eV": 161.3, "counted_from": "the valence band's top"}, "ground_state": {"method": "r²SCAN", "program": "dft", "energy_above_hull_meV_per_atom": 0, "magnetic_order": "none"}, "notes_on_the_results": {"notes": ["The same calculation in plain r²SCAN gives 164.09 eV. Part of that difference is the core's own, and alike in all of the element's crystals."]}, "run_times": {"this_property": ["HSE06 single point (8 atoms, 72 k-points): 12 s on 16 vCPUs (AMD EPYC).", "r²SCAN DFPT permittivity and Born charges with their ground state (8 atoms, 147 k-points, 147-point k-mesh for the density and further k-points of its own for the field's response): 8 s on 16 vCPUs (AMD EPYC).", "pydefect, image-charge correction: 1 s on 4 vCPUs (AMD EPYC).", "HSE06 ΔSCF core-level binding energy from a ground state and a spin-polarised core-hole run (64 atoms, 9 k-points): 46 min on 32 vCPUs (AMD EPYC).", "r²SCAN single point (8 atoms, 72 k-points): 5 s on 4 vCPUs (AMD EPYC).", "r²SCAN ΔSCF core-level binding energy from a ground state and a spin-polarised core-hole run (64 atoms, 9 k-points): 1.9 min on 16 vCPUs (AMD EPYC).", "Together these used 25 vCPU-hours."]}}